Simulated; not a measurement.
{"subject": "a clean grain boundary", "material": "Ru (hcp)", "boundary": "(40-43)[1-210] symmetric tilt boundary", "method": "Plane-wave PAW DFT in our DFT code, at 0 K, without vibrations or spin–orbit coupling. The cell is a periodic bicrystal of 112 atoms, with two equivalent boundaries about 15 Å apart. r²SCAN relaxed its atoms (to 0.01 eV/Å, from a shaken start in place of the program's test for saddles) and its third vector, with the other two held at r²SCAN's bulk lattice. The boundary's energy is the bicrystal's excess over the perfect crystal, on the same k-points in the plane. The work of separation is the energy to part one boundary into two faces in the same repeat, so it has no plastic work and no larger reconstruction. The faces are as the cut leaves them, and may keep part of the boundary. r²SCAN relaxed the faces on a coarser mesh, and their energy is on the bicrystal's. The values in PBEsol and RPBE are single points on r²SCAN's structures, scaled evenly to each method's own bulk volume. The bicrystal's mesh has 64 k-points, a Gaussian smearing of 0.15 eV is extrapolated to none, and the smooth cutoff's middle is 450 eV in r²SCAN, 450 eV in PBEsol and 450 eV in RPBE. The search for lower electronic states was on for these energies.", "search": "Potentials only proposed the structures. 721 trials, many with annealing, varied the grains' slide and the boundary's number of atoms, in repeats of up to 2 coincidence cells. Most ran on the learned potential NEP89, and the learned potential PET-MAD ranked the best. The first two searches, which were independent, ended on the same energy. r²SCAN relaxed 3 candidates, and this is the lowest that ended soundly, or the simplest within 0.003 J/m² plus 0.7% of it. The cut is the weakest that the potential found among 88 flat and wavy ones, with the two weakest compared in r²SCAN.", "lab_check": "This sort missed its lab check, of clean boundaries in metals. The median of three of our higher-energy boundaries stood for a polycrystal. The energies were measured hot, and ours are at 0 K. Works of separation are unchecked.", "our_tests": "These are of samples from all our crystals. Of 62 boundaries searched again, about three times as long and from other seeds, 4 fell by 3 to 5% in energy and no other by over 1%. In 30, grains 1.7 times as thick changed the energy by 1.3% on average (at most 6.5%), and the excess volume by 0.03 Å (10% of its mean). Relaxing 13 again, with no symmetry and the program's own tolerances and test for saddles, left 12 within 0.5%, while one grain of the other transformed. On six, VASP's r²SCAN was within 3% of our DFT code's in the work of separation, and in the energy within 4%, or 0.003 J/m² for a twin of 0.02.", "geometry": {"relation": "The upper grain is the lower one turned by 180° about the boundary's normal.", "disorientation_deg": 45, "lower_grain's_directions": {"x": "[1-210]", "y": "[30-3-8]"}, "r²SCAN_lattice_constants_A": [2.704, 2.704, 4.262], "in_series": ["symmetric tilt about [1-210], at 135° (the tilt angle, which is 0° on (0001))", "twins by 180° about the boundary's normal"]}, "boundary_energy_J_m2": {"r²SCAN": 1.778, "PBEsol": 1.861, "RPBE": 1.611}, "work_of_separation_J_m2": {"r²SCAN": 4.83, "PBEsol": 5.18, "RPBE": 4.03}, "agreement": "The methods agree on the sign of the boundary's energy, and span 14% of r²SCAN's value. The methods agree on the sign of the work of separation, and span 24% of r²SCAN's value.", "r²SCAN_form": {"about": "A bond joins atoms within 3.24 Å. An atom is disturbed if its nearest shells, of twelve or more atoms, lie, as a root mean square, over a tenth of the shortest bond from their places in either grain. A hole's radius is the distance from its middle to the nearest nucleus. Counts are for one boundary.", "excess_volume_A3_per_A2": 0.19, "repeat_in_coincidence_cells": 1, "repeat's_area_A2": 49.9, "the_boundary's_plane_is": "no mirror or glide plane", "disturbed_atoms_per_nm2": 36.1, "net_bonds_missing_per_nm2": 6.0, "bonds_cut_in_separation_per_nm2": 50.1, "shortest_distances_A": {"bicrystal": {"Ru–Ru": 2.47}, "bulk": {"Ru–Ru": 2.64}}, "roomiest_hole's_radius_A": {"bicrystal": 2.11, "bulk": 1.89}}, "r²SCAN_sites": {"about": "The 12 most disturbed of the boundary's unlike sites, and then the bulk's.", "columns": ["element", "height_over_the_boundary_A", "in_each_repeat", "bonds", "shortest_bond_A", "mean_bond_A", "voronoi_volume_A3", "bader_charge_e"], "rows": [["Ru", -0.71, 1, 11, 2.52, 2.7, 14.4, 0.02], ["Ru", -2.56, 1, 11, 2.6, 2.65, 13.9, -0.01], ["Ru", 2.17, 1, 12, 2.6, 2.7, 14.0, 0.0], ["Ru", 0.63, 1, 13, 2.7, 2.78, 14.8, -0.04], ["Ru", -1.6, 1, 11, 2.6, 2.75, 15.4, 0.0], ["Ru", 0.75, 1, 11, 2.58, 2.7, 14.6, 0.01], ["Ru", 0.09, 1, 12, 2.47, 2.69, 13.5, -0.01], ["Ru", -2.63, 1, 11, 2.47, 2.6, 12.8, 0.01], ["Ru", 1.45, 1, 11, 2.61, 2.67, 14.3, 0.0], ["Ru", 2.28, 1, 11, 2.47, 2.59, 12.6, 0.0], ["Ru", -0.75, 1, 13, 2.61, 2.74, 14.1, -0.02], ["Ru", 2.51, 1, 11, 2.52, 2.66, 13.6, -0.02], ["Ru", "bulk", null, 12, 2.64, 2.67, 13.5, 0.0]]}, "r²SCAN_other_forms": [{"repeat_in_coincidence_cells": 1, "boundary_energy_J_m2": 1.798, "excess_volume_A3_per_A2": 0.16}, {"repeat_in_coincidence_cells": 1, "boundary_energy_J_m2": 1.893, "excess_volume_A3_per_A2": 0.15}], "r²SCAN_structure": {"about": "The relaxed bicrystal, in Cartesian Å. One boundary lies at z = 15.35, and the other at about 0.", "cell": [[2.704, 0.0, 0.0], [-1.352, 18.44, 0.0], [0.0, 0.0, 30.694]], "atoms": ["Ru 0.68 1.01 0.09", "Ru 2.03 6.10 0.18", "Ru 2.03 3.55 0.61", "Ru 0.68 8.56 0.63", "Ru -0.68 10.90 0.75", "Ru 0.68 15.85 1.45", "Ru -0.68 13.63 1.54", "Ru 0.68 18.38 2.17", "Ru 0.68 2.16 2.28", "Ru 0.68 4.80 2.48", "Ru 2.03 7.06 2.51", "Ru 0.68 11.83 2.94", "Ru -0.68 9.58 2.99", "Ru -0.68 16.70 3.65", "Ru 0.68 14.42 3.71", "Ru 2.03 3.13 4.23", "Ru 0.68 0.80 4.38", "Ru 0.68 7.93 4.61", "Ru 2.03 5.67 4.77", "Ru -0.68 12.74 5.17", "Ru 0.68 10.48 5.21", "Ru 0.68 17.56 5.86", "Ru -0.68 15.30 5.88", "Ru 0.68 4.01 6.35", "Ru 2.03 1.72 6.49", "Ru 2.03 8.83 6.80", "Ru 0.68 6.58 6.91", "Ru 0.68 13.62 7.37", "Ru -0.68 11.36 7.42", "Ru 0.68 0.04 8.01", "Ru 0.68 16.20 8.09", "Ru 2.03 4.92 8.46", "Ru 0.68 2.61 8.61", "Ru 0.68 9.71 8.99", "Ru 2.03 7.49 9.08", "Ru -0.68 14.48 9.53", "Ru 0.68 12.22 9.62", "Ru 2.03 0.96 10.20", "Ru -0.68 17.13 10.25", "Ru 0.68 5.85 10.59", "Ru 2.03 3.55 10.70", "Ru -0.68 10.56 11.20", "Ru 0.68 8.37 11.30", "Ru 0.68 15.35 11.65", "Ru -0.68 13.06 11.80", "Ru 0.68 1.96 12.32", "Ru 0.68 18.11 12.52", "Ru 0.68 4.48 12.72", "Ru 2.03 6.71 12.79", "Ru 0.68 11.34 13.45", "Ru -0.68 16.12 13.69", "Ru 2.03 9.13 13.74", "Ru 0.68 13.89 13.91", "Ru 2.03 3.28 14.60", "Ru 0.68 0.95 14.63", "Ru 0.68 5.73 14.85", "Ru 0.68 17.43 15.44", "Ru -0.68 12.34 15.53", "Ru -0.68 14.89 15.96", "Ru 0.68 9.88 15.98", "Ru 2.03 7.54 16.09", "Ru 0.68 2.59 16.79", "Ru 2.03 4.81 16.88", "Ru 0.68 0.06 17.52", "Ru 0.68 16.28 17.63", "Ru 0.68 13.64 17.82", "Ru -0.68 11.38 17.86", "Ru 0.68 6.61 18.28", "Ru 2.03 8.86 18.34", "Ru 2.03 1.74 19.00", "Ru 0.68 4.02 19.06", "Ru -0.68 15.31 19.58", "Ru 0.68 17.64 19.73", "Ru 0.68 10.51 19.96", "Ru -0.68 12.77 20.11", "Ru 2.03 5.70 20.52", "Ru 0.68 7.96 20.55", "Ru 0.68 0.88 21.21", "Ru 2.03 3.14 21.23", "Ru 0.68 14.43 21.70", "Ru -0.68 16.72 21.84", "Ru -0.68 9.61 22.14", "Ru 0.68 11.86 22.26", "Ru 0.68 4.82 22.72", "Ru 2.03 7.08 22.77", "Ru 0.68 18.40 23.36", "Ru 0.68 2.24 23.43", "Ru -0.68 13.52 23.81", "Ru 0.68 15.83 23.95", "Ru 0.68 8.73 24.34", "Ru -0.68 10.95 24.43", "Ru 2.03 3.96 24.88", "Ru 0.68 6.22 24.97", "Ru -0.68 17.48 25.55", "Ru 2.03 1.31 25.60", "Ru 0.68 12.59 25.94", "Ru -0.68 14.89 26.05", "Ru 2.03 7.88 26.55", "Ru 0.68 10.07 26.65", "Ru 0.68 3.09 27.00", "Ru 2.03 5.38 27.14", "Ru 0.68 16.48 27.67", "Ru 0.68 0.33 27.86", "Ru 0.68 13.96 28.06", "Ru -0.68 11.73 28.14", "Ru 0.68 7.10 28.80", "Ru 2.03 2.32 29.04", "Ru -0.68 9.31 29.09", "Ru 0.68 4.55 29.26", "Ru -0.68 15.16 29.95", "Ru 0.68 17.49 29.98", "Ru 0.68 12.71 30.20"]}, "run_times": ["search for the boundary's low forms, on the learned potential NEP89 (in LAMMPS) and the learned potential PET-MAD, 2 runs: 538 to 701 s each on 16 vCPUs (AMD EPYC).", "r²SCAN relaxation of the bulk, in our DFT code (2 atoms): 21 s on 16 vCPUs (AMD EPYC).", "r²SCAN relaxation of one form of the boundary, with single points of it and of the perfect crystal, in our DFT code, 3 runs (108 to 112 atoms): 486 to 637 s each on 16 vCPUs (AMD EPYC).", "r²SCAN single points of the bicrystal and the perfect crystal, in our DFT code, 3 runs (108 to 112 atoms): 1,810 to 2,650 s each on 32 vCPUs (AMD EPYC, Intel Xeon).", "search for the weakest cut, on the learned potential PET-MAD (112 atoms): 84 s on 16 vCPUs (AMD EPYC).", "r²SCAN relaxation and single point of the cleaved cell, in our DFT code, 2 runs (112 atoms): 2,560 to 3,597 s each on 32 vCPUs (AMD EPYC).", "PBEsol relaxation of the bulk, in our DFT code (2 atoms): 17 s on 16 vCPUs (AMD EPYC).", "PBEsol single points of the bicrystal and the perfect crystal, in our DFT code (112 atoms): 1,946 s on 16 vCPUs (AMD EPYC).", "PBEsol single point of the cleaved cell, in our DFT code (112 atoms): 1,118 s on 32 vCPUs (AMD EPYC).", "RPBE relaxation of the bulk, in our DFT code (2 atoms): 17 s on 16 vCPUs (AMD EPYC).", "RPBE single points of the bicrystal and the perfect crystal, in our DFT code (112 atoms): 2,370 s on 16 vCPUs (Intel Xeon).", "RPBE single point of the cleaved cell, in our DFT code (112 atoms): 1,360 s on 32 vCPUs (AMD EPYC)."]}